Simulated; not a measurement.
{"formula": "SnS2", "space_group": "Fd-3m", "property": "surface energy and band edges", "of": {"face": "(1 1 1)", "terminations": ["Sn, with 4 S at 1.54 Å beneath it as cut", "4 S, with 3 Sn at 1.48 Å beneath it as cut"]}, "method": {"name": "r²SCAN on a slab", "program": "dft"}, "notes": ["The cut breaks 6.4 Sn–S (2.58 Å) bonds per nm², for the two new faces together.", "The slab's two sides differ, so its energy and stress are their means, and any pair of numbers is in the order of the terminations.", "The slab is bare and stoichiometric. A learned potential (PET-OMat) chose its cut.", "The values leave out spin–orbit coupling.", "The remaining notes are on the crystal's structure and ground state.", "The gap in r²SCAN is typically 20 to 30% too narrow, by our tests."], "caution": "Some of these results are doubtful; see the notes after them.", "structure": {"origin_choice": 2, "cell": {"a": 10.44}, "sites": [["Sn", "16c", 0, 0, 0], ["S", "32e", 0.2469, 0.2469, 0.2469]], "relaxed_in": "r²SCAN", "starting_structure": "a calculated one from the Materials Project", "slab": {"atoms": 72, "thickness_A": 18.1, "surface_cell": {"a": 7.38, "b": 12.79, "gamma": 90.0}}}, "values": {"mean_surface_energy_J_per_m2": null, "ionisation_energy_eV": null, "electron_affinity_eV": null}, "ground_state": {"method": "r²SCAN", "program": "dft", "energy_above_hull_meV_per_atom": 0, "magnetic_order": "none"}, "notes_on_the_results": {"notes": ["As cut, the slab has an electric field inside, from a polar cut or from charge that passes between its sides, and it wasn't relaxed. Another termination of this face needn't have one. Such a field tilts a slab's levels, and makes its energy depend on its thickness. So its figures are unreliable, and none is given as a value."], "on_the_method": {"known_error": "None applies, since it gives no value."}}, "run_times": {"this_property": ["The learned potential PET-OMat, first guess at the structure, which DFT may not use (12 atoms): 10 s on 4 vCPUs (AMD EPYC).", "The learned potential PET-OMat, screening and relaxations of candidate slabs, 3 runs (at most 128 atoms): from 49 s (1 face) to 4.6 min (8 faces) on 16 vCPUs, summing to 7.2 min.", "r²SCAN relaxation in a fixed cell, 2 runs (cell with vacuum): 91 s (60 atoms, 4 k-points, 7 steps) and 2.0 min (48 atoms, 6 k-points, 6 steps) on 4 vCPUs.", "r²SCAN single point, 5 runs: from 3 s (12 atoms, 45 k-points) to 5.2 min (48 atoms, 6 k-points, cell with vacuum) on 4 vCPUs, summing to 7.4 min.", "r²SCAN relaxation in a fixed cell, 4 runs (cell with vacuum): from 9 s (36 atoms, 9 k-points, 5 steps) to 2.5 min (96 atoms, 4 k-points, 8 steps) on 16 vCPUs, summing to 3.9 min.", "r²SCAN single point, 6 runs: from 36 s (60 atoms, 2 k-points, cell with vacuum) to 3.1 min (72 atoms, 40 k-points, cell with vacuum) on 16 vCPUs (Intel Xeon), summing to 8.4 min.", "r²SCAN single point, 4 runs (cell with vacuum): from 17 s (24 atoms, 4 k-points) to 42 s (48 atoms, 2 k-points) on 4 vCPUs (Intel Xeon), summing to 2.0 min.", "r²SCAN single point with band energies, 3 runs (cell with vacuum): from 33 s (36 atoms, 9 k-points, bands at 10 k-points) to 4.1 min (96 atoms, 4 k-points, bands at 10 k-points) on 16 vCPUs (Intel Xeon), summing to 7.8 min.", "r²SCAN single point with band energies (12 atoms, 3×3×3 k-mesh, bands at 1 k-point): 6 s on 4 vCPUs (Intel Xeon).", "HSE06 single point, 4 runs: from 7 s (12 atoms, 3×3×3 k-mesh) to 92 s (48 atoms, 2 k-points, cell with vacuum) on 16 vCPUs, summing to 3.3 min.", "HSE06 single point with band energies (12 atoms, 3×3×3 k-mesh, bands at 1 k-point): 12 s on 16 vCPUs (Intel Xeon 6975P-C).", "Together these used 9.1 vCPU-hours.", "These runs were for 4 cuts of its faces together."]}}